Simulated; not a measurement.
{"formula": "CuFeCrSe4", "space_group": "P4_122", "property": "Bader charges", "method": {"name": "r²SCAN, with Bader's analysis of the density", "program": "our DFT code", "known_error": "In our tests on over 100 crystals, our DFT code's and VASP's mean charges of an element differed by 0.01 e in the median, and by about 0.3 e at most, in perchlorates, where our DFT code's match a calculation with all the electrons."}, "notes": ["Sites are numbered by element in the order of the structure's list, and are given only where an element's atoms differ by 0.05 e or more.", "A Bader charge is not an oxidation state: in a salt it's usually smaller, and in an alloy it also counts how the atoms share the space.", "Our own script averages the atoms' charges, and gives any maximum of the density on a bond between two like atoms of a non-metal or metalloid to those atoms.", "Electrons between the atoms, as in an electride, count as an atom's unless the density has a maximum there.", "The remaining notes are on the crystal's structure and ground state.", "Without a U, r²SCAN can turn an insulating sulfide or selenide with moments into a metal, as r²SCAN did GaV₄S₈ in our tests, though most such metals had no gap in HSE06 either.", "r²SCAN can give a metal moments that are too large, or that the real one lacks, and can choose the wrong order."], "caution": "The crystal's structure or ground state is in some doubt; see the notes after the results.", "structure": {"cell": {"a": 7.278, "c": 10.279}, "sites": [["Cu", "4c", 0.246, 0.246, 0.375], ["Fe", "4a", 0, 0.2509, 0], ["Cr", "4b", 0.5, 0.2489, 0], ["Se", "8d", 0.016, 0.244, 0.7616], ["Se", "8d", 0.2456, 0.4835, 0.9951]], "relaxed_in": "r²SCAN", "starting_structure": "a calculated one from the Open Quantum Materials Database"}, "values": {"mean_charges_e": {"Cu": 0.47, "Fe": 0.91, "Cr": 1.24, "Se": -0.66}, "charges_of_unlike_sites_e": {"Se1": -0.61, "Se2": -0.7}, "mean_basin_volumes_Å3": {"Cu": 14.9, "Fe": 10.5, "Cr": 10.5, "Se": 25.0}}, "ground_state": {"method": "r²SCAN", "program": "our DFT code", "energy_above_hull_meV_per_atom": 41, "magnetic_order": "antiferromagnetic", "kind_of_order_is_decided_in_this_method": false}, "notes_on_the_results": {"notes": ["The remaining notes are on the crystal's structure and ground state.", "The magnetic order is undecided, since the lowest states are too close to rank with confidence.", "In its magnetic order, a distortion shifts atoms by up to 0.02 Å, which is averaged out in the structure that is given."]}, "run_times": {"this_property": ["Our DFT code, r²SCAN single point with Bader charges (56 atoms, 96 k-points, spin-polarised): 25 min on 32 vCPUs (Intel Xeon)."]}}